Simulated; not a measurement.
{"formula": "MgZn7O8", "space_group": "Cm", "property": "point defect", "of": {"defect": "O vacancy", "site": ["O", "2a", 0.2754, 0, 0.6672]}, "method": {"name": "r²SCAN supercell at one k-point, searched from several starting structures in PBEsol, corrected for its size, and set against HSE06's band edges", "program": "VASP 6.6.1, with our DFT code for the band edges and the permittivity, and pydefect 0.10.1 for the correction", "known_error": "Seven anion vacancies' levels were 0.6 eV from measured ones on average; formation energies were 0.5 eV off for Schottky and Frenkel pairs, nearly all in halides, and a like calculation of neutral oxygen vacancies was 0.8 eV off."}, "notes": ["The remaining notes are on the crystal's structure and ground state.", "The gap of an oxide of Zn, Cd, In or tetravalent Sn in r²SCAN is often half the real one."], "caution": "Some of these results are doubtful; see the notes after them.", "structure": {"cell": {"a": 10.398, "b": 6.478, "c": 7.649, "beta": 132.82}, "sites": [["Mg", "2a", 0, 0, 0], ["Zn", "2a", 0.0854, 0, 0.6678], ["Zn", "2a", 0.5023, 0, 0.0019], ["Zn", "2a", 0.5832, 0, 0.6656], ["Zn", "4b", 0.2499, 0.2514, 0.4994], ["Zn", "4b", 0.3349, 0.2482, 0.167], ["O", "2a", 0.1894, 0, 0.9999], ["O", "2a", 0.2754, 0, 0.6672], ["O", "2a", 0.6926, 0, 0.0006], ["O", "2a", 0.775, 0, 0.6682], ["O", "4b", 0.0245, 0.2493, 0.166], ["O", "4b", 0.441, 0.2505, 0.5001]], "relaxed_in": "r²SCAN", "starting_structure": "an ordered model of a disordered alloy, made by putting other elements into a structure from the Materials Project or the Crystallography Open Database and relaxing it with the learned potential PET-OMat"}, "values": {"host_band_gap_eV": 2.82, "stable_charges": [2, 0], "further_charges_may_be_stable": true, "transition_levels": [{"charges": "+2/0", "above_valence_band_eV": 1.65, "below_conduction_band_eV": 1.17}], "formation_energy_with_fermi_level_at_valence_band_top_eV": {"+2": -2.49, "+1": -0.59, "0": 0.81}, "formation_energy_with_fermi_level_in_mid_gap_eV": 0.33, "growth_for_these_energies": {"favours_the_defect": "most", "chemical_potentials_from_elements_at_0_K_eV": {"O": -3.27}, "in_equilibrium_with": ["the phases into which the crystal would decompose, in its place", "elemental Zn", "solid MgO from the Materials Project"]}, "opposite_growth": {"chemical_potentials_from_elements_at_0_K_eV": {"O": -1.1}, "in_equilibrium_with": ["the phases into which the crystal would decompose, in its place", "O₂ gas at 1000 K and 1 bar"], "adds_to_formation_energy_eV": 2.17}, "capture_of_a_carrier": {"charge_before": 1, "captures": "electron", "zero_phonon_line_eV": 1.42, "relaxation_energy_eV": 1.05, "mean_phonon_energy_meV": 27, "huang_rhys_factor": 39.1, "classical_barrier_to_nonradiative_capture_eV": 0.03, "emission_peak_if_radiative_eV": null, "emission_width_at_300_K_eV": null}}, "ground_state": {"method": "r²SCAN", "program": "our DFT code", "energy_above_hull_meV_per_atom": 12, "magnetic_order": "none"}, "notes_on_the_results": {"notes": ["Charges from +2 to 0 were calculated, in a supercell of 64 atoms whose images lie 10.0 Å apart. There, at one mean-value k-point, away from Γ, VASP relaxed nine defect structures with PBEsol, and then, with r²SCAN, the best at each charge that the defect held. A relaxation stops, often at its first step in the second functional, once it is predicted to gain under 4 meV more in the first or 8 meV in the second, and that gain is counted. One that runs out of steps may have up to 50 meV left. The size correction (after Kumagai and Oba) uses a static permittivity of 8.2 to 9.1 by axis. Of three sites it is on the one that is lowest at a charge of +2, by 0.32 and 0.53 eV in PBEsol. Its other charges were started only there, and on another site its levels may differ. Of the six sites that O has, only three were calculated.", "Aligned by the mean electrostatic potential, HSE06's valence-band top lies 0.92 eV below r²SCAN's, and its conduction-band bottom 0.36 eV above r²SCAN's, whose gap is 1.54 eV with the supercell's settings. Unless it is said below, a deep level stays put while those edges move, so its depth changes by that edge's shift.", "The level (+2/0) takes more than one electron at once (negative U), and there the charge +1 lies 0.25 eV higher.", "At a charge of +2, its 4 nearest Zn (at first 1.98 Å away) move about 0.45 Å outwards. At a charge of 0, its 4 nearest Zn (at first 1.98 Å away) move about 0.25 Å inwards.", "These energies put the crystal 12 meV per atom above its competing phases of other formulas, which is within the functional's error, so it is taken as level with them, which narrows the chemical potentials' range or fixes them.", "At a charge of +1 the defect can capture an electron from the conduction-band bottom, which frees 1.42 eV. The atoms then move, by 5.2 amu^½ Å in mass-weighted distance, and give 1.05 eV to phonons, so the emission peaks at 0.37 eV. Of that relaxation, 0.24 eV is the correction for the cell's size, mostly for the ions' polarisation beyond it. The motion and its forces are only those within the cell. By the forces that set off that motion, the phonons' mean energy is 27 meV, and so the Huang–Rhys factor is 39. That makes the band 0.39 eV wide at half its height in the cold, and 0.57 eV at 300 K. The two states' parabolas cross 0.03 eV up, which is the classical barrier to capture without light. Any error in HSE06's gap passes into these energies. This capture is at the level (+1/0), 1.40 eV above the valence-band top and 1.42 eV below the conduction-band bottom. That isn't among the levels above, since the state at a charge of +1 misses being stable by 0.25 eV where it comes nearest. In that state, with one unpaired electron, its 4 nearest Zn (at first 1.98 Å away) move about 0.05 Å outwards. Stiff modes rule the phonons' mean energy, so the Huang–Rhys factor is a lower bound. By these energies so much of what the capture frees goes to phonons that it would hardly give light, so its peak and width are only for information. In our tests in GaN, this method's emission peaks were 0.15 to 0.9 eV too low.", "No run was made at a negative charge, since the search stops where PBEsol shows no level of the defect's own for more electrons, so such a state isn't ruled out.", "O₂ is taken as no richer than at 1000 K and 1 bar, and all else is at 0 K. With the Fermi level less than 1.24 eV above the valence-band top its energy is below zero, so it would form until it had pushed the Fermi level back.", "HSE06 often makes so wide a gap too narrow, by a few tenths of an eV or, in the widest, by over 2 eV, so levels may lie further from one edge or both than is given, and one just inside the true gap may be missed. The edges' error also passes into the formation energies of charged states, and of those with a shallow or localised carrier."]}, "run_times": {"this_property": ["Our DFT code, r²SCAN single point (16 atoms, 45 k-points): 9 s on 4 vCPUs (AMD EPYC 9R45).", "Our DFT code, HSE06 single point (16 atoms, 45 k-points): 49 s on 16 vCPUs (Intel Xeon 6975P-C).", "Our DFT code, r²SCAN single point with band energies (16 atoms, 100 k-points, bands at 4 k-points): 26 s on 4 vCPUs (Intel Xeon 6975P-C).", "Our DFT code, r²SCAN DFPT Γ-point phonons, permittivity and Born charges with their ground state (16 atoms, 96 k-points, 336-point k-mesh for the density and further k-points of its own for the field's response): 19 min on 4 vCPUs (Intel Xeon Platinum 8488C).", "pydefect, finite-size charge corrections, 9 runs: 2 to 3 s each on 4 vCPUs, summing to 22 s.", "Its runs, timed or not, include those on the perfect crystal, and any on an element, but not those behind its hull of competing phases."]}}